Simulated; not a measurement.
{"formula": "LaRhIn4", "space_group": "Cmcm", "property": "Bader charges", "method": {"name": "r²SCAN, with Bader's analysis of the density", "program": "our DFT code", "known_error": "In our tests on over 100 crystals, our DFT code's and VASP's mean charges of an element differed by 0.01 e in the median, and by about 0.3 e at most, in perchlorates, where our DFT code's match a calculation with all the electrons."}, "notes": ["Sites are numbered by element in the order of the structure's list, and are given only where an element's atoms differ by 0.05 e or more.", "A Bader charge is not an oxidation state: in a salt it's usually smaller, and in an alloy it also counts how the atoms share the space.", "Our own script averages the atoms' charges, and gives any maximum of the density on a bond between two like atoms of a non-metal or metalloid to those atoms.", "Electrons between the atoms, as in an electride, count as an atom's unless the density has a maximum there."], "values": {"mean_charges_e": {"La": 1.41, "Rh": -1.12, "In": -0.07}, "charges_of_unlike_sites_e": {"In1": -0.37, "In2": -0.1, "In3": 0.09}, "mean_basin_volumes_Å3": {"La": 24.1, "Rh": 22.0, "In": 24.1}}, "structure": {"cell": {"a": 4.561, "b": 17.164, "c": 7.283}, "sites": [["La", "4c", 0, 0.3791, 0.25], ["Rh", "4c", 0, 0.7244, 0.25], ["In", "4a", 0, 0, 0], ["In", "4c", 0, 0.5718, 0.25], ["In", "8f", 0, 0.1868, 0.0494]], "relaxed_in": "r²SCAN", "starting_structure": "a calculated one from the Alexandria database"}, "ground_state": {"method": "r²SCAN", "program": "our DFT code", "energy_above_hull_meV_per_atom": 0, "magnetic_order": "none"}, "run_times": {"this_property": ["Our DFT code, r²SCAN single point with Bader charges (12 atoms, 360 k-points): 17 s on 16 vCPUs (AMD EPYC)."]}}